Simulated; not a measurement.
{"formula": "Sc3Ni4Sn2", "space_group": "P-3m1", "property": "relaxed structure and formation energy", "method": {"name": "r²SCAN", "program": "dft", "known_error": "On alloys and other crystals with few anions or none in our tests, it missed measured formation enthalpies by 0.05 eV per atom and volumes by 1.5% on average. Its competing phases and elements may have used any of our builds. Put on one zero, their energies agreed within 0.13 meV per atom in nine of ten, but about one magnetic run in fifty ended in another state."}, "notes": ["A learned potential took the relaxation's first steps, and DFT finished it. No distortion of lower symmetry was looked for, except any that an order of spins or orbitals brings, so the crystal may be unstable against one.", "The values with spin–orbit coupling rest on a further run, with no atom moved. All the others leave it out.", "The hull is built from a list of measured and predicted phases of these elements, in the same method. Most of those were relaxed by a learned potential and then loosely by DFT, which in a few left the potential's cell as it was.", "In our tests the cohesive energies of 22 transition metals missed by 0.4 eV per atom on average, and a compound carries its elements' errors in proportion.", "The states at the Fermi level are averaged over about 0.1 eV.", "A label such as Sc1 counts that element's sites, in the structure's order.", "The formation energy is relative to hcp Sc (ferromagnetic in r²SCAN, unlike the real metal; the moments lower that metal by about 40 meV per Sc atom), ferromagnetic fcc Ni and grey Sn.", "Our list of phases has no other structure of this formula, so none was compared.", "r²SCAN puts grey tin, the reference for Sn, about 0.1 eV per atom too far below white tin, the metal (against the real difference in Mehl et al., arXiv:2010.07168). So a metal's formation energy can be about 0.1 eV too high for each Sn atom, as our fit to measured intermetallics also finds, with a wide scatter. That changes its energy above the hull only where elemental Sn is a competing phase."], "structure": {"cell": {"a": 4.411, "c": 8.402}, "sites": [["Sc", "1a", 0, 0, 0], ["Sc", "2d", "1/3", "2/3", 0.4115], ["Ni", "2c", 0, 0, 0.3458], ["Ni", "2d", "1/3", "2/3", 0.0933], ["Sn", "2d", "1/3", "2/3", 0.7836]], "relaxed_in": "r²SCAN", "before_relaxation": {"source": "a calculated one from the Alexandria database", "space_group": "P-3m1", "cell": {"a": 4.448, "c": 8.476}, "sites": [["Sc", "1a", 0, 0, 0], ["Sc", "2d", "1/3", "2/3", 0.4113], ["Ni", "2c", 0, 0, 0.347], ["Ni", "2d", "1/3", "2/3", 0.0909], ["Sn", "2d", "1/3", "2/3", 0.7827]]}}, "values": {"formation_energy_eV_per_atom": -0.518, "energy_above_hull_meV_per_atom": 84, "cohesive_energy_eV_per_atom": 4.65, "band_gap_eV": 0.0, "states_at_fermi_level_per_eV_per_atom": 0.65, "unenhanced_sommerfeld_coefficient_mJ_per_K2_per_mol_of_atoms": 1.53, "density_g_per_cm3": 7.12, "volume_Å3_per_atom": 15.73, "magnetic_order": "none", "formation_energy_with_spin_orbit_eV_per_atom": -0.517, "band_gap_with_spin_orbit_eV": 0.0, "states_at_fermi_level_with_spin_orbit_per_eV_per_atom": 0.65, "dimensions_of_bonding": 3, "is_polar": false, "nearest_neighbours_Å": {"Ni–Ni": 2.59, "Ni–Sn": 2.6, "Sc–Ni": 2.61}, "neighbours": {"Sc1": "8 Ni (6 at 2.66 and 2 at 2.91 Å) and 6 Sn at 3.13 Å", "Sc2": "4 Ni (3 at 2.61 and 1 at 2.67 Å), 3 Sc at 2.95 Å and 4 Sn (3 at 3.03 and 1 at 3.13 Å)", "Ni1": "1 Ni at 2.59 Å, 4 Sc (3 at 2.61 and 1 at 2.91 Å) and 3 Sn at 2.77 Å", "Ni2": "4 Sn (1 at 2.60 and 3 at 2.75 Å), 4 Sc (3 at 2.66 and 1 at 2.67 Å) and 3 Ni at 2.99 Å", "Sn": "7 Ni (1 at 2.60, 3 at 2.75 and 3 at 2.77 Å) and 7 Sc (3 at 3.03 and 4 at 3.13 Å)"}, "lowest_mixture_of_other_formulas": [{"formula": "Sc3Ni4Sn3", "space_group": "P3m1", "share_of_atoms": 0.648, "formation_energy_eV_per_atom": -0.634, "structure_is_from": "our own calculations"}, {"formula": "ScNi2", "space_group": "Fd-3m", "share_of_atoms": 0.278, "formation_energy_eV_per_atom": -0.488, "structure_is_from": "the Materials Project"}, {"formula": "Sc5Sn3", "space_group": "P6_3/mcm", "share_of_atoms": 0.074, "formation_energy_eV_per_atom": -0.753, "structure_is_from": "the Materials Project"}], "energy_above_that_mixture_meV_per_atom": 84}, "notes_on_the_results": {"notes": ["No lower state came from starting with parallel or opposed spins. The first, coarse run had moments, which died in the relaxation."]}, "run_times": {"relaxation_and_ground_state": ["The learned potential PET-OMat, first guess at the structure, which DFT may not use (9 atoms): 9 s on 4 vCPUs (Intel Xeon).", "r²SCAN single point, 8 runs (9 atoms): from 8 s (243 k-points, light settings) to 20 s (726 k-points) on 4 vCPUs (AMD EPYC), summing to 1.9 min.", "r²SCAN single point, 4 runs (18 atoms, 144 k-points, spin-polarised, light settings): 8 to 20 s each on 16 vCPUs, summing to 49 s.", "r²SCAN relaxation, 2 runs (9 atoms, 375 k-points, spin-polarised, 5 steps): 18 to 25 s each on 16 vCPUs (AMD EPYC).", "r²SCAN single point with band energies (9 atoms, 375 k-points, bands at 208 k-points): 8 s on 16 vCPUs (AMD EPYC).", "r²SCAN single point with density of states (9 atoms, 196 k-points, 1,568-point k-mesh for the density of states): 9 s on 16 vCPUs (AMD EPYC).", "r²SCAN+SOC single point with density of states (9 atoms, 196 k-points, 1,568-point k-mesh for the density of states): 17 s on 16 vCPUs (AMD EPYC).", "Together these used 42 vCPU-minutes."]}}